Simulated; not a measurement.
{"formula": "Pd14CuGe", "space_group": "Amm2", "property": "electric field gradients and quadrupole couplings", "method": {"name": "r²SCAN", "program": "our DFT code", "known_error": "In our tests on 74 crystals, none a known magnet or with a U, 83 quadrupole couplings lay typically 10% from the measured ones, but small ones can be far off, and in four salts with nearly degenerate d orbitals Fe's Mössbauer splittings were mostly 1.6 to 3 times too large."}, "notes": ["The gradients are for atoms at rest. Vzz is the tensor's principal value of largest size. A coupling is the size of eQVzz/h, for the isotope's tabulated quadrupole moment Q (Stone, IAEA, INDC(NDS)-0833, 2021). A site's number counts its element's sites in the structure's order.", "The gradients are those of the magnetic state, whose order, uneven filling of the orbitals or slight distortion can give a site a gradient or an asymmetry that the structure's symmetry forbids. Where it makes a site's atoms differ, the largest is given. An NQR line leaves out the hyperfine field of that order, which would split it."], "caution": "Some of these results are doubtful; see the notes after them.", "values": {"sites": {"Pd1": {"Vzz_1e21_V_per_m2": -1.87, "asymmetry": 0.83, "isotope": "105Pd", "quadrupole_coupling_size_MHz": 29.9, "highest_NQR_line_MHz": 8.13}, "Pd2": {"Vzz_1e21_V_per_m2": -1.51, "asymmetry": 0.1, "isotope": "105Pd", "quadrupole_coupling_size_MHz": 24.0, "highest_NQR_line_MHz": 7.19}, "Pd3": {"Vzz_1e21_V_per_m2": 0.31, "asymmetry": 0.64, "isotope": "105Pd", "quadrupole_coupling_size_MHz": 4.92, "highest_NQR_line_MHz": 1.38}, "Pd4": {"Vzz_1e21_V_per_m2": 1.03, "asymmetry": 0.49, "isotope": "105Pd", "quadrupole_coupling_size_MHz": 16.5, "highest_NQR_line_MHz": 4.75}, "Pd5": {"Vzz_1e21_V_per_m2": -1.19, "asymmetry": 0.91, "isotope": "105Pd", "quadrupole_coupling_size_MHz": 18.9, "highest_NQR_line_MHz": 5.08}, "Pd6": {"Vzz_1e21_V_per_m2": 4.19, "asymmetry": 0.15, "isotope": "105Pd", "quadrupole_coupling_size_MHz": 66.9, "highest_NQR_line_MHz": 20.0}, "Pd7": {"Vzz_1e21_V_per_m2": 2.89, "asymmetry": 0.44, "isotope": "105Pd", "quadrupole_coupling_size_MHz": 46.1, "highest_NQR_line_MHz": 13.4}, "Cu": {"Vzz_1e21_V_per_m2": 2.82, "asymmetry": 0.08, "Vzz_axis": "along b (towards a neighbouring Ge)", "isotope": "63Cu", "quadrupole_coupling_size_MHz": 15.0, "highest_NQR_line_MHz": 7.5}, "Ge": {"Vzz_1e21_V_per_m2": -3.89, "asymmetry": 0.04, "isotope": "73Ge", "quadrupole_coupling_size_MHz": 18.4, "highest_NQR_line_MHz": 3.07}}}, "structure": {"cell": {"a": 8.967, "b": 5.597, "c": 9.394}, "sites": [["Pd", "2a", 0, 0, 0], ["Pd", "2a", 0, 0, 0.4978], ["Pd", "4c", 0.2468, 0, 0.6728], ["Pd", "4c", 0.249, 0, 0.1766], ["Pd", "4d", 0, 0.2499, 0.7517], ["Pd", "4e", 0.5, 0.2485, 0.6186], ["Pd", "8f", 0.2658, 0.2466, 0.923], ["Cu", "2b", 0.5, 0, 0.3595], ["Ge", "2b", 0.5, 0, 0.8562]], "relaxed_in": "r²SCAN", "starting_structure": "a calculated one from the Alexandria database"}, "ground_state": {"method": "r²SCAN", "program": "our DFT code", "energy_above_hull_meV_per_atom": 41, "magnetic_order": "ferromagnetic", "kind_of_order_is_decided_in_this_method": false}, "notes_on_the_results": {"notes": ["By Löwdin's projections, Cu's d orbitals hold 9.77 electrons, and dxy + dx²−y² − (dxz + dyz)/2 − dz² is +0.03, with z along the axis of Vzz. These counts move charge from anions to cations, so they compare only between sites with like neighbours, and to about 0.03 electron. A positive imbalance makes Vzz more positive, but uneven p orbitals, which aren't counted, often outweigh it.", "The gradient at Pd1, Pd2, Pd3, Pd4, Pd5, Pd6 and Pd7 is what is left of large parts that cancel. In our repeats of gradients over 0.3 × 10²¹ V/m² that passed our other checks, our DFT code's and VASP's sizes differed by over a quarter at 3 of 36 sites of Pd and 12 of 55 of Pt.", "At Pd1, Pd2, Pd3, Pd4, Pd5, Pd6, Pd7 and Ge, a coarser mesh of k-points may change the gradient by up to a quarter, or by 0.04 × 10²¹ V/m² where it is small.", "Where the asymmetry is near 1, Vzz's sign and axis say little.", "The remaining notes are on the crystal's structure and ground state.", "The magnetic order is undecided, since the lowest states are too close to rank with confidence. DFT often gives a metal weak moments that the real one lacks, so this one's may not be real."]}, "run_times": {"this_property": ["Our DFT code, r²SCAN single point with electric field gradients, 2 runs (16 atoms, spin-polarised): 1.8 min (384 k-points) and 4.1 min (864 k-points) on 16 vCPUs (Intel Xeon).", "Our DFT code, r²SCAN single point (16 atoms, 960 k-points, spin-polarised): 5.8 min on 16 vCPUs (Intel Xeon).", "Together these used 3.1 vCPU-hours."]}}